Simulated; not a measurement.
{"formula": "Mg6PdAg2", "space_group": "P-3m1", "property": "relaxed structure and formation energy", "method": {"name": "r²SCAN", "program": "dft", "known_error": "On alloys and other crystals with few anions or none in our tests, it missed measured formation enthalpies by 0.05 eV per atom and volumes by 1.5% on average. Its competing phases and elements may have used any of our builds. Put on one zero, their energies agreed within 0.13 meV per atom in nine of ten, but about one magnetic run in fifty ended in another state."}, "notes": ["A learned potential took the relaxation's first steps, and DFT finished it. No distortion of lower symmetry was looked for, except any that an order of spins or orbitals brings, so the crystal may be unstable against one.", "The hull is built from a list of measured and predicted phases of these elements, in the same method. Most of those were relaxed by a learned potential and then loosely by DFT, which in a few left the potential's cell as it was.", "In our tests the cohesive energies of 22 transition metals missed by 0.4 eV per atom on average, and a compound carries its elements' errors in proportion.", "The states at the Fermi level are averaged over about 0.1 eV.", "A label such as Mg1 counts that element's sites, in the structure's order.", "The formation energy is relative to hcp Mg, fcc Pd (ferromagnetic in r²SCAN, unlike the real metal; the moments lower that metal by about 10 meV per Pd atom) and fcc Ag.", "Our list of phases has no other structure of this formula, so none was compared."], "structure": {"cell": {"a": 4.712, "c": 8.735}, "sites": [["Mg", "2c", 0, 0, 0.3041], ["Mg", "2d", "1/3", "2/3", 0.0903], ["Mg", "2d", "1/3", "2/3", 0.4426], ["Pd", "1a", 0, 0, 0], ["Ag", "2d", "1/3", "2/3", 0.7657]], "relaxed_in": "r²SCAN", "before_relaxation": {"source": "a calculated one from the Alexandria database", "space_group": "P-3m1", "cell": {"a": 4.745, "c": 8.833}, "sites": [["Mg", "2c", 0, 0, 0.3033], ["Mg", "2d", "1/3", "2/3", 0.0901], ["Mg", "2d", "1/3", "2/3", 0.4412], ["Pd", "1a", 0, 0, 0], ["Ag", "2d", "1/3", "2/3", 0.765]]}}, "values": {"formation_energy_eV_per_atom": -0.25, "energy_above_hull_meV_per_atom": 38, "cohesive_energy_eV_per_atom": 2.48, "band_gap_eV": 0.0, "states_at_fermi_level_per_eV_per_atom": 0.3, "unenhanced_sommerfeld_coefficient_mJ_per_K2_per_mol_of_atoms": 0.71, "density_g_per_cm3": 4.63, "volume_Å3_per_atom": 18.66, "magnetic_order": "none", "dimensions_of_bonding": 3, "is_polar": false, "nearest_neighbours_Å": {"Mg–Pd": 2.66, "Mg–Ag": 2.79}, "neighbours": {"Mg1": "1 Pd at 2.66 Å, 3 Ag at 2.79 Å and 10 Mg at 2.98 to 3.51 Å", "Mg2": "3 Pd at 2.83 Å, 4 Ag (1 at 2.84 and 3 at 3.00 Å) and 7 Mg (1 at 3.08, 3 at 3.14 and 3 at 3.30 Å)", "Mg3": "4 Ag (1 at 2.82 and 3 at 3.27 Å) and 7 Mg (3 at 2.90, 3 at 2.98 and 1 at 3.08 Å)", "Pd": "8 Mg (2 at 2.66 and 6 at 2.83 Å) [cube]", "Ag": "11 Mg at 2.79 to 3.27 Å"}, "shortest_distances_of_other_pairs_Å": {"Pd–Ag": 3.4}, "lowest_mixture_of_other_formulas": [{"formula": "Mg4PdAg", "space_group": "F-43m", "share_of_atoms": 0.667, "formation_energy_eV_per_atom": -0.352, "structure_is_by_analogy": true}, {"formula": "Mg2Ag", "space_group": "Fd-3m", "share_of_atoms": 0.333, "formation_energy_eV_per_atom": -0.16, "structure_is_from": "Alexandria"}], "energy_above_that_mixture_meV_per_atom": 38}, "notes_on_the_results": {"notes": ["No lower state came from starting with parallel spins."]}, "run_times": {"relaxation_and_ground_state": ["The learned potential PET-MAD, first guess at the structure, which DFT may not use (9 atoms): 9 s on 4 vCPUs (AMD EPYC).", "r²SCAN single point, 5 runs (9 atoms): from 6 s (243 k-points, light settings) to 17 s (648 k-points) on 4 vCPUs (AMD EPYC), summing to 59 s.", "r²SCAN relaxation, 2 runs (9 atoms, 4 steps): 8 s (288 k-points) and 10 s (648 k-points) on 16 vCPUs (AMD EPYC).", "r²SCAN single point with band energies (9 atoms, 375 k-points, bands at 161 k-points): 9 s on 16 vCPUs (AMD EPYC).", "Together these used 12 vCPU-minutes."]}}